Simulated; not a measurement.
{"formula": "Zn4Si2O7(OH)2·H2O", "space_group": "Imm2", "property": "relaxed structure and ground state", "method": {"name": "PBE+D3", "program": "dft", "in_general": "The crystal is relaxed with density functional theory in a plane-wave PAW code, using PBE+D3, with spin. That is PBE, a GGA functional, with the D3(BJ) correction for dispersion forces. DFT starts from a learned potential's guess (PET-MAD or PET-OMat) where that lies near the starting structure, and from the starting structure too where the guess goes far. A few collinear magnetic orders are tried wherever a moment survives, and the relaxation keeps the starting symmetry unless such an order lowers it. All this is at 0 K, for perfectly ordered crystals, without zero-point energy, spin–orbit coupling or a Hubbard U."}, "notes": ["Its formula, as written here, counts as 2 formula units."], "values": {"volume_Å3_per_atom": 11.68, "density_g_per_cm3": 3.43, "formation_energy_eV_per_atom": -1.73, "band_gap_eV": 3.25, "least_direct_gap_eV": 3.42, "magnetic_order": "none"}, "structure": {"cell": {"a": 8.458, "b": 10.8, "c": 5.112}, "sites": [["Zn", "8e", 0.2041, 0.1612, 0], ["H", "4c", 0.3798, 0, 0.1757], ["H", "4c", 0.411, 0, 0.649], ["Si", "4d", 0, 0.146, 0.5069], ["O", "2a", 0, 0, 0.5969], ["O", "2b", 0, 0.5, 0.0264], ["O", "4c", 0.3083, 0, 0.0257], ["O", "4d", 0, 0.1639, 0.1901], ["O", "8e", 0.1608, 0.2054, 0.6336]], "relaxed_in": "PBE+D3", "starting_structure": "a measured one from the Crystallography Open Database", "before_relaxation": {"space_group": "Imm2", "cell": {"a": 8.367, "b": 10.73, "c": 5.115}, "sites": [["Zn", "8e", 0.2047, 0.1613, 0], ["H", "4c", 0.374, 0, 0.1904], ["H", "4c", 0.4256, 0, 0.6432], ["Si", "4d", 0, 0.1465, 0.5076], ["O", "2a", 0, 0, 0.5912], ["O", "2b", 0, 0.5, 0.0195], ["O", "4c", 0.305, 0, 0.041], ["O", "4d", 0, 0.1669, 0.1938], ["O", "8e", 0.1602, 0.2055, 0.6362]]}}, "measured": ["Measured at an unlisted temperature: a = 8.367 Å, b = 10.730 Å and c = 5.115 Å (Zeitschrift für Kristallographie, 1977; COD 9008269). The relaxed volume is 1.7% larger. In the measured cell, the relaxed fractional coordinates put every atom but H within 0.08 Å of its measured place, and every H within 0.13 Å. A measured place of H is often rough, above all where it was found with X-rays, which hardly see H and put it too near the atom that it is bonded to."], "notes_on_the_results": {"notes": ["Relaxed Zn₄Si₂O₇(OH)₂·H₂O (its formula unit is taken as Zn₂H₂SiO₅): space group Imm2, 20 atoms in the primitive cell, 11.68 Å³ per atom, 3.43 g/cm³", "Neighbours: Zn has 4 O (2 at 1.96, 1 at 1.97 and 1 at 1.98 Å) [ZnO₄ tetrahedron, angles 105 to 112°]. H1 and H2 have 1 O at 0.98 Å, and face 1 O at 2.06 to 2.11 Å (O–H···O 154 to 171°). Si has 4 O (1 at 1.63 and 3 at 1.64 Å) [SiO₄ tetrahedron, angles 105 to 113°]. O1 has 2 Si at 1.64 Å (147° apart). O2 has 2 H at 0.98 Å (100° apart). O3 has 1 H at 0.98 Å and 2 Zn at 1.96 Å (Zn–O–Zn 126°). O4 and O5 have 1 Si at 1.63 to 1.64 Å and 2 Zn at 1.96 to 1.98 Å. The shortest Zn–Si distance is 3.06 Å, Si–Si 3.15 Å and Zn–Zn 3.29 Å.", "Formation energy: −1.730 eV per atom, from hcp Zn (space group P6_3/mmc), H₂ molecules, Si (space group Fd-3m) and O₂ molecules.", "Magnetism: no moments survive from a start with parallel spins.", "Band gap (PBE+D3): 3.25 eV, indirect, from a point near k = (0, 0.83, 0.42) to Γ. The least direct gap is 3.42 eV, at Γ. Here k is in the reciprocal axes of the conventional cell."]}, "run_times": {"this_calculation": ["PBE+D3 single point (20 atoms, 45 k-points, spin-polarised): 14 s on 4 vCPUs (AMD EPYC).", "PBE+D3 relaxation (20 atoms, 45 k-points, 12 steps): 90 s on 4 vCPUs (Intel Xeon).", "PBE+D3 relaxation (20 atoms, 192 k-points, 2 steps): 7 s on 16 vCPUs (AMD EPYC).", "PBE+D3 single point with band energies, 2 runs (20 atoms, 45 k-points): 8 s (bands at 14 k-points) and 28 s (bands at 55 k-points) on 4 vCPUs.", "s-dftd3, D3 dispersion energies at several volumes (20 atoms): 1 s on 4 vCPUs (Intel Xeon).", "Together these used 11 vCPU-minutes."]}}